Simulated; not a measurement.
{"formula": "LaCuOTe", "space_group": "P4/nmm", "property": "relaxed structure and ground state", "method": {"name": "B3LYP", "program": "dft", "in_general": "The crystal is relaxed with density functional theory in a plane-wave PAW code, using B3LYP, a hybrid functional that was fitted to molecules, with a fifth of exact exchange, with spin. DFT starts from a learned potential's guess (PET-MAD or PET-OMat) where that lies near the starting structure, and from the starting structure too where the guess goes far. A few collinear magnetic orders are tried wherever a moment survives, and the relaxation keeps the starting symmetry unless such an order lowers it. All this is at 0 K, for perfectly ordered crystals, without zero-point energy, spin–orbit coupling, a Hubbard U or long-range dispersion forces. Here r²SCAN relaxes each crystal first and searches its magnetic orders. B3LYP then relaxes it again on a coarser k-mesh, and its energy is corrected to the usual mesh by the change that r²SCAN shows between the two. In HSE06, where we tested it, that leaves an error of about 2 meV per atom in an insulator, and up to 20 in a metal. Where both functionals give a crystal no moments and a gap of over 0.15 eV, and r²SCAN shows that the coarser mesh displaces its structure, that is corrected in the same way.", "caveats": ["Spin–orbit coupling, which is left out, may narrow this gap. In our tests on 257 tellurides, pooled over methods from PBE and r²SCAN to hybrids and G₀W₀, it took 0.2 eV off the gap in the median, and up to 0.6."]}, "values": {"volume_Å3_per_atom": 21.71, "density_g_per_cm3": 6.62, "formation_energy_eV_per_atom": -2.132, "band_gap_eV": 2.81, "least_direct_gap_eV": 2.84, "magnetic_order": "none"}, "structure": {"origin_choice": 2, "cell": {"a": 4.232, "c": 9.699}, "sites": [["La", "2c", 0.25, 0.25, 0.3784], ["Cu", "2a", 0.75, 0.25, 0], ["O", "2b", 0.75, 0.25, 0.5], ["Te", "2c", 0.25, 0.25, 0.8248]], "relaxed_in": "B3LYP", "starting_structure": "a calculated one from the Materials Project", "before_relaxation": {"space_group": "P4/nmm", "origin_choice": 2, "cell": {"a": 4.183, "c": 9.385}, "sites": [["La", "2c", 0.25, 0.25, 0.3737], ["Cu", "2a", 0.75, 0.25, 0], ["O", "2b", 0.75, 0.25, 0.5], ["Te", "2c", 0.25, 0.25, 0.8244]]}}, "notes_on_the_results": {"notes": ["Relaxed LaCuOTe: space group P4/nmm, 8 atoms in the primitive cell, 21.71 Å³ per atom, 6.62 g/cm³", "Neighbours: La has 4 O at 2.42 Å and 4 Te at 3.58 Å [LaO₄Te₄ square antiprism; 1 more Te at 4.33 Å]. Cu has 4 Te at 2.71 Å and 4 Cu at 2.99 Å [CuTe₄ tetrahedron, angles 102 to 113°]. O has 4 La at 2.42 Å. Te has 4 Cu at 2.71 Å and 4 La at 3.58 Å. The shortest La–La distance is 3.81 Å.", "Formation energy: −2.132 eV per atom, from double hcp La (space group P6_3/mmc), fcc Cu (space group Fm-3m), O₂ molecules and trigonal Te (space group P3_121).", "Magnetism: no moments.", "r²SCAN had relaxed the crystal to 20.46 Å³ per atom.", "Band gap (B3LYP): 2.81 eV, indirect, from Γ to a point near k = (0.4, 0.4, 0). The least direct gap is 2.84 eV, at Γ. Spin–orbit coupling, which is left out, may narrow this gap. In our tests on 257 tellurides, pooled over methods from PBE and r²SCAN to hybrids and G₀W₀, it took 0.2 eV off the gap in the median, and up to 0.6. On this structure r²SCAN's gap is 1.62 eV, and direct. Here k is in the reciprocal axes of the conventional cell."]}, "run_times": {"this_calculation": ["r²SCAN single point, 4 runs (8 atoms): from 5 s (36 k-points) to 14 s (256 k-points) on 4 vCPUs (AMD EPYC), summing to 37 s.", "r²SCAN relaxation (8 atoms, 64 k-points, 6 steps): 10 s on 4 vCPUs (AMD EPYC).", "B3LYP relaxation (8 atoms, 36 k-points, 6 steps): 43 s on 16 vCPUs (Intel Xeon).", "r²SCAN single point with band energies, 2 runs (8 atoms, 64 k-points): 5 s (bands at 3 k-points) and 7 s (bands at 58 k-points) on 4 vCPUs (AMD EPYC).", "B3LYP single point with band energies (8 atoms, 64 k-points, bands at 2 k-points): 29 s on 16 vCPUs (AMD EPYC).", "Together these used 23 vCPU-minutes."]}}